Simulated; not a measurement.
{"formula": "Dy5Mo2O12", "space_group": "C2", "property": "relaxed structure and formation energy", "method": {"name": "r²SCAN+U (U = 2.7 eV on Mo)", "program": "our DFT code", "known_error": "On oxides and halides with a U in our tests, it missed measured formation enthalpies by 0.03 eV per atom and volumes by 1% on average. Its competing phases and elements may have used one too. Put on one zero, their energies agreed within 0.13 meV per atom in nine of ten, but about one magnetic run in fifty ended in another state."}, "notes": ["A learned potential took the relaxation's first steps, and DFT finished it. No distortion of lower symmetry was looked for, except any that an order of spins or orbitals brings, so the crystal may be unstable against one.", "The hull is built from a list of measured and predicted phases of these elements, in the same method. Most of those were relaxed by a learned potential and then loosely by DFT, which in a few left the potential's cell as it was.", "The energies of the metals with a U, and of O₂, F₂ and Cl₂, each have a shift that is fitted to measured formation enthalpies.", "A label such as Dy1 counts that element's sites, in the structure's order.", "The formation energy is relative to hcp Dy (taken without spin, though weak 5d moments would lower it by about 20 meV per atom), Mo's fitted energy and O₂'s fitted energy.", "Dy is calculated as trivalent, with its 4f electrons held in the core, so their moment and levels are left out. Its PAW file is pslibrary's, regenerated with an added f projector that was set by agreement with VASP.", "Holding 4f in the core leaves false steps in formation energy from one lanthanide to the next. In our tests against measurement, and relative to La₂O₃, the sesquioxides in plain r²SCAN are bound too weakly by 0.4 eV for each Pr, 0.25 for Nd and 0.1 for Sm, and too strongly by up to 0.1 for Tb to Er and 0.2 for Tm. Gd's and Lu's, with 4f in the valence, are 0.15 and 0.2 too weak on that scale. The steps are smaller in alloys. The energy above the hull mostly cancels these steps. A frozen 4f shell overstates the lanthanides' contraction. In our r²SCAN tests against measured cells, insulators' volumes were typically 2% too large with Pr or Nd and 1 to 2% too small with Dy to Tm, against 0.5% too large with Y, La or Lu.", "Its gap is called direct or indirect in the zone of the magnetic cell, which is twice as large as the crystal's primitive cell and folds its bands.", "The gap in r²SCAN+U may be too narrow, but a U on Mo or W can also open a gap in a crystal that is really a metal.", "r²SCAN+U can choose the wrong magnetic order, or give one to a crystal that really has none.", "With a U, an order of the d orbitals can distort a crystal far more than it really does."], "caution": "Some of these results are doubtful; see the notes after them.", "values": {"formation_energy_eV_per_atom": -3.382, "energy_above_hull_meV_per_atom": 0, "band_gap_eV": 1.32, "gap_is_direct": false, "least_direct_gap_eV": 1.33, "density_g_per_cm3": 7.94, "volume_Å3_per_atom": 13.17, "magnetic_order_without_4f_moments": "antiferromagnetic", "kind_of_order_is_decided_in_this_method": true, "net_moment_without_4f_moments_μB_per_formula_unit": 0.0, "dimensions_of_bonding": 3, "is_polar": true, "nearest_neighbours_Å": {"Mo–O": 1.87, "Dy–O": 2.22}, "neighbours": {"Dy1": "6 O (2 at 2.22, 2 at 2.29 and 2 at 2.34 Å) [DyO₆ octahedron, angles 78 to 102°]", "Dy2 and Dy3": "7 O at 2.26 to 2.50 Å", "Mo1": "6 O (2 at 1.97, 2 at 1.99 and 2 at 2.09 Å) and 1 Mo at 2.56 Å [MoO₆ octahedron, angles 82 to 99°]", "Mo2": "6 O (2 at 1.87, 2 at 1.98 and 2 at 2.12 Å) and 1 Mo at 2.56 Å [MoO₆ octahedron, uneven bonds, angles 81 to 100°]", "O1": "2 Mo at 2.09 and 2.12 Å and 2 Dy at 2.28 and 2.35 Å", "O2": "2 Mo at 1.98 and 1.99 Å (80° apart) and 1 Dy at 2.22 Å", "O3 and O4": "4 Dy at 2.27 to 2.34 Å", "O5 and O6": "1 Mo at 1.87 to 1.97 Å and 3 Dy at 2.26 to 2.50 Å"}, "shortest_distances_of_other_pairs_Å": {"Dy–Mo": 3.34, "Dy–Dy": 3.49}, "lowest_mixture_of_other_formulas": [{"formula": "Dy6MoO12", "space_group": "R-3", "share_of_atoms": 0.5, "formation_energy_eV_per_atom": -3.63, "structure_is_from": "Alexandria"}, {"formula": "Dy2Mo2O7", "space_group": "I4_1/a", "share_of_atoms": 0.434, "formation_energy_eV_per_atom": -2.983, "structure_is_from": "the Materials Project"}, {"formula": "Dy2O3", "space_group": "Ia-3", "share_of_atoms": 0.066, "formation_energy_eV_per_atom": -4.0, "structure_is_from": "the Materials Project"}], "energy_above_that_mixture_meV_per_atom": -9}, "structure": {"cell": {"a": 12.243, "b": 5.747, "c": 7.478, "beta": 107.97}, "sites": [["Dy", "2a", 0, 0, 0], ["Dy", "4c", 0.1866, 0.5044, 0.3231], ["Dy", "4c", 0.1951, 0.5001, 0.861], ["Mo", "2b", 0, 0.2391, 0.5], ["Mo", "2b", 0, 0.7944, 0.5], ["O", "4c", 0.0003, 0.5133, 0.6835], ["O", "4c", 0.0005, 0.0146, 0.2972], ["O", "4c", 0.1534, 0.7503, 0.0728], ["O", "4c", 0.1563, 0.2545, 0.0772], ["O", "4c", 0.1592, 0.7504, 0.582], ["O", "4c", 0.1687, 0.2665, 0.5839]], "relaxed_in": "r²SCAN+U (U = 2.7 eV on Mo)", "before_relaxation": {"source": "a calculated one from the Materials Project", "space_group": "C2/m", "cell": {"a": 12.231, "b": 5.707, "c": 7.51, "beta": 108.08}, "sites": [["Dy", "2a", 0, 0, 0], ["Dy", "4i", 0.3058, 0, 0.1394], ["Dy", "4i", 0.3149, 0, 0.6785], ["Mo", "4h", 0, 0.2169, 0.5], ["O", "4i", 0.0008, 0, 0.2951], ["O", "4i", 0.4994, 0, 0.3178], ["O", "8j", 0.1551, 0.2525, 0.0751], ["O", "8j", 0.1635, 0.2557, 0.5828]]}}, "notes_on_the_results": {"notes": ["The crystal's relaxation began in space group C2/m with 19 atoms in the primitive cell, and didn't keep that symmetry.", "Another structure of this formula, one from the Materials Project in space group C2/c, lies 1 meV per atom above the crystal, which counts as a tie, and has nearly the same volume.", "Occupations of the d shells' natural orbitals, out of 1 for each spin, with U = 2.7 eV on Mo: Mo1, majority 0.93, 0.74, 0.38, 0.35, 0.28 and minority 0.38, 0.36, 0.33, 0.24, 0.20; Mo2, majority 0.83, 0.41, 0.35, 0.32, 0.31 and minority 0.51, 0.40, 0.35, 0.32, 0.29.", "The electrons with a U may settle in several states, and this is the lowest that a search found in this cell. The orbitals with a U have less symmetry than the starting structure, and the atoms were free to follow.", "A U works against bonds between atoms of Mo or W, and favours moments in their place: in our tests with r²SCAN, it removed the pairs of MoO₂'s measured structure, and took the real La₂Mo₂O₇ from 9 to 67 meV per atom above the hull. Here such atoms have moments and lie near enough to bond, so those moments, the structure and any gap may be false."]}, "run_times": {"relaxation_and_ground_state": ["The learned potential PET-OMat, first guess at the structure, which DFT may not use (19 atoms): 11 s on 4 vCPUs (AMD EPYC).", "Our DFT code, r²SCAN+U single point, 10 runs (19 atoms): from 13 s (36 k-points, light settings) to 43 s (50 k-points, spin-polarised, light settings) on 4 vCPUs (AMD EPYC), summing to 4.6 min.", "Our DFT code, r²SCAN+U single point, 12 runs: from 15 s (19 atoms, 405 k-points) to 2.4 min (38 atoms, 90 k-points, spin-polarised) on 16 vCPUs (AMD EPYC), summing to 9.0 min.", "Our DFT code, r²SCAN+U search for the lowest filling of the orbitals, 2 runs (19 atoms, 15 k-points, spin-polarised, light settings): 83 s to 2.2 min each on 4 vCPUs (AMD EPYC).", "Our DFT code, r²SCAN+U search for the lowest filling of the orbitals (38 atoms, 8 k-points, spin-polarised, light settings): 26 s on 16 vCPUs (AMD EPYC).", "Our DFT code, r²SCAN+U single point (19 atoms, 36 k-points, spin-polarised): 49 s on 4 vCPUs (AMD EPYC).", "Our DFT code, r²SCAN+U relaxation, 4 runs (19 atoms): from 17 s (36 k-points, spin-polarised, 2 steps) to 46 s (75 k-points, spin-polarised, 8 steps) on 16 vCPUs (AMD EPYC), summing to 1.7 min.", "Our DFT code, r²SCAN+U single point with band energies, 2 runs (38 atoms, 90 k-points, spin-polarised): 3.2 min (bands at 45 k-points) and 3.3 min (bands at 105 k-points) on 16 vCPUs (AMD EPYC).", "Together these used 5.3 vCPU-hours."]}}